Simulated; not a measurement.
{"formula": "RbPbMoF6", "space_group": "Imma", "property": "refractive index and optical absorption", "method": {"name": "r²SCAN+U by independent particles, moved to HSE06's gap, without excitons, local fields, phonons or spin–orbit coupling", "program": "dft", "known_error": "We have no test on magnets, and in our tests on 54 other crystals with direct gaps over 1.2 eV, it missed the refractive index measured below the gap by 3% on average."}, "notes": ["In a magnet one shift for all transitions is crude, and those within an ion's own shell, which colour many such crystals, are missing. With Pb, spin–orbit coupling could lower the edge by anything from almost nothing to about 1.2 eV, and no value from this spectrum is corrected for that. If p, d or f levels of Pb form a band edge, spin–orbit coupling mixes them, which can brighten a weak or forbidden transition, though not one that parity forbids, and can shrink the spread between polarisations.", "Spin–orbit coupling, which is left out, may change the gap and this spectrum.", "The onsets share the error of HSE06's gap. In our one test on a magnet of a 4d or 5d metal HSE06's gap was about 2 eV wider than the measured one, and in 44 magnetic insulators of 3d metals it missed by 0.7 eV on average.", "Coordinates of k are in the reciprocal axes of the conventional cell.", "The remaining notes are on the crystal's structure and ground state.", "The gap in r²SCAN+U may be too narrow, but a U on Mo or W can also open a gap in a crystal that is really a metal.", "r²SCAN+U can choose the wrong magnetic order, or give one to a crystal that really has none."], "caution": "The crystal's structure or ground state is in some doubt; see the notes after the results.", "values": {"refractive_index_at_long_wavelengths": 1.63, "electronic_permittivity": 2.66, "refractive_index_at_589_nm": 1.66, "refractive_index_at_589_nm_by_polarisation": {"along a": 1.63, "along b": 1.67, "along c": 1.66}, "birefringence_at_long_wavelengths": 0.033, "birefringence_at_589_nm": 0.038, "abbe_number": 33, "onset_of_direct_absorption_at_1_per_μm_eV": 4.18, "onset_above_band_gap_eV": 0.96, "onset_of_direct_absorption_at_10_per_μm_eV": 5.52, "direct_absorption_at_589_nm_per_μm": 0, "efficiency_of_an_ideal_solar_cell_0.5_μm_thick_by_direct_absorption_percent": 0.3}, "structure": {"cell": {"a": 7.669, "b": 7.992, "c": 10.776}, "sites": [["Rb", "4e", 0, 0.25, 0.5943], ["Pb", "4a", 0, 0, 0], ["Mo", "4c", 0.25, 0.25, 0.25], ["F", "4e", 0, 0.25, 0.1755], ["F", "4e", 0, 0.25, 0.8762], ["F", "16j", 0.2148, 0.071, 0.3833]], "relaxed_in": "r²SCAN+U (U = 2.7 eV on Mo)", "starting_structure": "a calculated one from the Alexandria database"}, "ground_state": {"method": "r²SCAN+U", "program": "dft", "energy_above_hull_meV_per_atom": 31, "magnetic_order": "ferromagnetic", "kind_of_order_is_decided_in_this_method": false}, "notes_on_the_results": {"notes": ["Every transition is moved up by 0.03 eV, which makes the least direct gap 3.23 eV, as in HSE06. That is also its band gap, to within 0.02 eV.", "The transition across r²SCAN+U's least direct gap, at the zone-boundary point k = (0, 0, 1), is forbidden or nearly so: its Kane energy 2|p|²/m is under 0.01 eV. The first transition at that point whose mean Kane energy is 1 eV or more lies 2.22 eV higher.", "Direct absorption that is under 1 per μm, but can still matter in a thick piece, begins at the least direct gap of 3.23 eV.", "Some polarisation reaches 1 per μm at 3.98 eV, and at 4.33 eV all of them do, a spread of 0.35 eV. By axis, it is first reached at 4.33 eV along a, 4.22 eV along b and 3.98 eV along c.", "Up to 10 eV, the mean ε₂, smoothed by 0.1 eV, has peaks of 1.3 at 5.8 eV, 1.7 at 6.8 eV and 3.2 at 8.5 eV.", "The remaining notes are on the crystal's structure and ground state.", "The magnetic order is undecided, since the lowest states are too close to rank with confidence.", "The gap depends on the order: in r²SCAN+U and on the same k-points, another state, with opposed spins and no net moment, has a gap that is 0.11 eV wider."]}, "run_times": {"this_property": ["HSE06 single point with band energies (18 atoms, 16 k-points, bands at 3 k-points, spin-polarised): 39 s on 16 vCPUs (Intel Xeon).", "PBEsol+U single point (18 atoms, 2×2×2 k-mesh, spin-polarised): 11 s on 4 vCPUs (Intel Xeon).", "HSE06 single point (18 atoms, 16 k-points, spin-polarised): 24 s on 16 vCPUs (Intel Xeon).", "r²SCAN+U single point with independent-particle optics (18 atoms, 128 k-points, 158 bands, k·p interpolation between the k-points, spin-polarised): 27 s on 16 vCPUs (AMD EPYC).", "r²SCAN+U single point with independent-particle optics (18 atoms, 128 k-points, 1 k-point for the optics, 42 empty bands, spin-polarised): 17 s on 16 vCPUs (AMD EPYC).", "Together these used 29 vCPU-minutes."]}}